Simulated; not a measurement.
{"formula": "Na2PtO2", "space_group": "Immm", "property": "lattice thermal conductivity", "of": {"temperature_K": 600}, "method": {"name": "the phonons' Boltzmann equation with three-phonon, four-phonon and isotope scattering, and wave-like tunnelling between branches, on forces from r²SCAN", "program": "The DFT code, phono3py 4.13 and FourPhonon 1.3, with our own scripts for the force constants", "known_error": "In our test of r²SCAN near 300 K on 44 crystals that are bonded in three dimensions, it lay typically 13% above single crystals' measured values and 50% above polycrystals', and one in ten was off by a factor of 2."}, "notes": ["The conductivity is a mean over directions, for the perfect lattice as it is at 0 K, whether or not that survives to this temperature.", "The force constants were fitted to the forces in 138 randomly displaced supercells, with Born charges found by perturbation theory with r²SCAN.", "The strongest bonds set the cubic forces' share, which says little of a loosely held atom.", "The carriers' medians are weighted by the heat that each mode carries, and that of the free path needn't be the product of the other two. These medians follow whichever modes still carry the heat, so more scattering can raise them.", "The carriers' speed along a direction is only its part that way, and the figures that name no direction are of the mean.", "Branches are counted from the lowest at each wavevector.", "The phonons' mesh has 2,210 wavevectors, and a listed mode's share of the heat is that of all its equivalent wavevectors together. The modes nearest Γ also stand for the longer waves that the mesh misses, so their shares, and those of the lowest frequencies, depend on the mesh. The four-phonon rates are sampled at random, so the lifetime and share of a mode that is scattered mostly that way can be far off.", "Tunnelling between branches is in the conductivity, and is left out of the shares of the heat and of the medians.", "Wavevectors q are in the reciprocal axes of the conventional cell.", "The values leave out spin–orbit coupling.", "The remaining notes are on the crystal's structure and ground state.", "In our tests on compounds of Rh, Ir, Pd, Pt or Au with oxygen or a halogen, the gap in r²SCAN was typically 30 to 50% narrower than HSE06's, which may itself be too wide."], "structure": {"cell": {"a": 3.138, "b": 4.571, "c": 9.428}, "sites": [["Na", "4i", 0, 0, 0.3237], ["Pt", "2a", 0, 0, 0], ["O", "4j", 0.5, 0, 0.1401]], "relaxed_in": "r²SCAN", "starting_structure": "a measured one from the Crystallography Open Database"}, "values": {"conductivity_W_per_m_K": 9.0, "conductivity_by_axis_W_per_m_K": {"a": 20, "b": 4.4, "c": 3.1}, "isotopically_pure_conductivity_W_per_m_K": 9.1, "conductivity_in_100_nm_grains_W_per_m_K": 7.2, "conductivity_by_axis_within_one_100_nm_grain_W_per_m_K": {"a": 15, "b": 3.8, "c": 2.4}, "frequency_below_which_heat_is_carried_in_100_nm_grains_cm-1": {"50%": 106, "90%": 221}, "percent_of_heat_by_the_lowest_three_branches_in_100_nm_grains": 79, "lattice_thermal_diffusivity_mm2_per_s": 3.1, "isochoric_heat_capacity_MJ_per_m3_K": 2.91, "heat_carriers": {"median_free_path_nm": 20, "median_speed_km_per_s": 3.2, "median_lifetime_ps": 6.1, "percent_of_heat_capacity_that_carries_half_the_heat": 2.8}, "heat_carriers_along_the_best_direction": {"median_speed_km_per_s": 3.6, "median_lifetime_ps": 6.3, "percent_of_heat_capacity_that_carries_half_the_heat": 1.8}, "heat_carriers_along_the_worst_direction": {"median_speed_km_per_s": 1.7, "median_lifetime_ps": 9.2, "percent_of_heat_capacity_that_carries_half_the_heat": 0.67}, "frequency_below_which_heat_is_carried_cm-1": {"50%": 88, "90%": 198}, "percent_of_heat_by_frequency_cm-1": {"0 to 50": 22, "50 to 100": 33, "100 to 150": 31, "150 to 200": 5, "200 to 250": 5, "250 to 300": 1, "over 300": 4}, "percent_of_heat_by_branch": {"1": 18, "2": 28, "3": 37, "4": 4, "5": 2, "6": 2, "7 to 15": 10}, "modes_that_carry_the_most_heat": [{"branch": 3, "at": "q = (1/17, 1/13, 0)", "equivalent_wavevectors": 4, "frequency_cm-1": 39, "speed_km_per_s": 5.6, "lifetime_ps": 36, "percent_of_heat": 2.3}, {"branch": 3, "at": "q = (1/17, 0, 0)", "equivalent_wavevectors": 2, "frequency_cm-1": 37, "speed_km_per_s": 6.0, "lifetime_ps": 36, "percent_of_heat": 1.6}, {"branch": 3, "at": "q = (1/17, 1/13, 1/5)", "equivalent_wavevectors": 8, "frequency_cm-1": 47, "speed_km_per_s": 4.8, "lifetime_ps": 14, "percent_of_heat": 1.2}, {"branch": 3, "at": "q = (2/17, 1/13, 1/5)", "equivalent_wavevectors": 8, "frequency_cm-1": 79, "speed_km_per_s": 5.5, "lifetime_ps": 9.2, "percent_of_heat": 0.9}, {"branch": 3, "at": "q = (1/17, 0, 1/5)", "equivalent_wavevectors": 4, "frequency_cm-1": 46, "speed_km_per_s": 5.0, "lifetime_ps": 14, "percent_of_heat": 0.8}, {"branch": 3, "at": "q = (2/17, 2/13, 1/5)", "equivalent_wavevectors": 8, "frequency_cm-1": 80, "speed_km_per_s": 5.2, "lifetime_ps": 8.8, "percent_of_heat": 0.7}, {"branch": 3, "at": "q = (3/17, 1/13, 1/5)", "equivalent_wavevectors": 8, "frequency_cm-1": 113, "speed_km_per_s": 5.5, "lifetime_ps": 7.8, "percent_of_heat": 0.7}, {"branch": 3, "at": "q = (2/17, 1/13, 0)", "equivalent_wavevectors": 4, "frequency_cm-1": 75, "speed_km_per_s": 5.9, "lifetime_ps": 12, "percent_of_heat": 0.7}], "heat_capacity_weighted_anharmonic_linewidth_percent_of_frequency": 3.7, "that_linewidth_without_four_phonon_scattering_percent": 2.2, "cubic_forces_at_classical_thermal_displacements_percent_of_harmonic": 28, "four_phonon_percent_of_heat_carrying_phonons_scattering": 21, "tunnelling_percent_of_conductivity": 3}, "ground_state": {"method": "r²SCAN", "program": "dft", "energy_above_hull_meV_per_atom": 0, "magnetic_order": "none"}, "notes_on_the_results": {"notes": ["The conductivity would be 39% higher without four-phonon scattering, and 5% lower in the relaxation-time approximation.", "Our own correction for the longest sound waves, which phono3py's mesh samples poorly, gives 5% of the conductivity.", "The grains' walls are taken to scatter every phonon. The conductivity in grains includes 0.29 W/(m K) of tunnelling, which was calculated again with the walls' scattering added to the modes' widths. The values by axis within one grain include tunnelling.", "Tunnelling isn't calculated again for the mean values without four-phonon scattering and with one isotope of each element, but is held at 0.29 W/(m K).", "By the fitted force constants, the lowest optical mode at Γ is 139 cm⁻¹, moving the atoms mostly along a, with 83% of its kinetic energy on Na and 17% on Pt; and the lowest mode of the waves that double the cell, at q = (0, 1/2, 1/2), is 46 cm⁻¹, moving the atoms mostly along a, with 79% of its kinetic energy on Pt and 12% on O. A mode can be low because its atoms are heavy, so these shares needn't show which atom is held most loosely.", "A separate calculation of its harmonic spectrum, by frozen waves, found no imaginary mode at its own wavevectors."]}, "run_times": {"this_property": ["Drawing of randomly displaced supercells: 1 s on 4 vCPUs (AMD EPYC).", "r²SCAN single point, 142 runs: from 6 s (20 atoms, 12 k-points) to 20 s (30 atoms, 12 k-points) on 4 vCPUs (AMD EPYC), summing to 28 min.", "r²SCAN DFPT permittivity and Born charges with their ground state (5 atoms, 192 k-points, further k-points of its own for the field's response): 11 s on 4 vCPUs (AMD EPYC).", "phono3py and FourPhonon, phonon Boltzmann transport with three-phonon scattering and randomly sampled four-phonon processes, after a fit of force constants to given forces (5 atoms, 2,210 three-phonon q-points): 3.7 min on 16 vCPUs (Intel Xeon).", "Together these used 2.8 vCPU-hours."]}}